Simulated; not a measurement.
{"formula": "Ge3F8", "space_group": "P2_1/c", "property": "lattice thermal conductivity", "of": {"temperature_K": 600}, "method": {"name": "the phonons' Boltzmann equation with three-phonon, four-phonon and isotope scattering, and wave-like tunnelling between branches, on forces from r²SCAN+rVV10", "program": "The DFT code, phono3py 4.13 and FourPhonon 1.3, with our own scripts for the force constants", "known_error": "In our tests near 300 K, some in PBEsol, crystals that were too anharmonic for this method or had imaginary modes came out at 0.3 to 4 times the measured value."}, "notes": ["An element's sites are numbered in the order in which the structure lists them.", "Wavevectors q are in the reciprocal axes of the conventional cell.", "The remaining notes are on the crystal's structure and ground state.", "The gap of a halide in r²SCAN+rVV10 is typically 25 to 35% too narrow, by our tests."], "caution": "Some of these results are doubtful; see the notes after them.", "structure": {"cell": {"a": 4.86, "b": 5.038, "c": 12.606, "beta": 111.89}, "sites": [["Ge", "2a", 0, 0, 0], ["Ge", "4e", 0.3748, 0.0926, 0.3317], ["F", "4e", 0.0159, 0.5602, 0.3623], ["F", "4e", 0.219, 0.6952, 0.0584], ["F", "4e", 0.3317, 0.1867, 0.0375], ["F", "4e", 0.4127, 0.0799, 0.752]], "relaxed_in": "r²SCAN+rVV10", "starting_structure": "a calculated one from the Materials Project"}, "values": {"conductivity_W_per_m_K": null}, "ground_state": {"method": "r²SCAN+rVV10", "program": "dft", "energy_above_hull_meV_per_atom": 0, "magnetic_order": "none"}, "notes_on_the_results": {"notes": ["The conductivity isn't settled, since at 600 K the calculated widths of its phonons are on average 12.5% of their frequencies, and we trust this perturbation theory only up to 8%. The fitted force constants give no imaginary phonon.", "Much of the heat would pass by tunnelling between modes, which this method overestimates in a crystal of weakly bound layers, chains or molecules. The solution itself came to 0.91 W/(m K), as a mean over directions. That and the figures below may be far off, and count as no values. In our tests, crystals that were too anharmonic mostly came out at 0.4 to 0.9 times their measured conductivities, but CuI at 4 times. The force constants were fitted to the forces in 70 randomly displaced supercells, with Born charges found by perturbation theory with r²SCAN.", "By direction, the solution came to 0.67 W/(m K) along a, 0.98 along b and 0.89 along c, and its principal values are 0.60, 0.98 and 1.14. The lowest lies 21° from a. The lowest isn't settled, since much of it is tunnelling between modes, which this method overestimates across weakly bound layers or chains.", "The heat capacity is 3.03 MJ/(m³ K). In displacements as large as classical thermal motion's, the cubic forces are 25% of the harmonic ones. The strongest bonds set that figure, which says little of a loosely held atom. Over all the modes, most of which carry little heat, the phonons' widths are on average 12.5% of their frequencies. Four-phonon collisions make 24% of the scattering of those that carry the heat.", "Half of the heat is carried by phonons below 44 cm⁻¹, and nine tenths below 413, in a spectrum that reaches 675. Half is carried by free paths of over 2.0 nm, in modes that hold 1.1% of the heat capacity. Half is carried by phonons that are faster than 1.8 km/s, and half by those that live longer than 1.3 ps. These medians follow whichever modes still carry the heat, so more scattering can raise them.", "By frequency, in steps of 100 cm⁻¹ from zero, the shares of the heat are 75, 7, 3, 4, 4 and 3%, with 3% above 600. By branch, counted from the lowest at each wavevector, the first 6 carry 20, 19, 18, 3, 5 and 3%, and the other 60 together 31%.", "These are the 8 modes with the largest shares of the heat on this mesh of 297 wavevectors, each with its number of equivalent wavevectors, its frequency, speed and lifetime, and their joint share: branch 3 at q = (0, 1/9, 0), ×2, 30 cm⁻¹, 3.9 km/s, 5.0 ps, 3.8%; branch 3 at q = (1/11, 0, 0), ×2, 24 cm⁻¹, 3.7 km/s, 4.9 ps, 3.0%; branch 3 at q = (1/11, 1/9, 0), ×4, 37 cm⁻¹, 3.6 km/s, 2.5 ps, 2.8%; branch 2 at q = (1/11, 0, 0), ×2, 15 cm⁻¹, 2.5 km/s, 8.4 ps, 2.2%; branch 2 at q = (1/11, 1/9, 0), ×4, 23 cm⁻¹, 2.3 km/s, 4.3 ps, 1.9%; branch 2 at q = (0, 1/9, 0), ×2, 18 cm⁻¹, 2.3 km/s, 6.4 ps, 1.8%; branch 2 at q = (1/11, 0, −1/3), ×2, 18 cm⁻¹, 2.3 km/s, 5.4 ps, 1.8%; branch 3 at q = (1/11, 1/9, −1/3), ×4, 39 cm⁻¹, 2.7 km/s, 2.4 ps, 1.7%. The modes nearest Γ also stand for the longer waves that the mesh misses, so their shares, and those of the lowest frequencies, depend on the mesh. The four-phonon rates are sampled at random, so the lifetime and share of a mode that is scattered mostly that way can be far off.", "It would be 13% higher without four-phonon scattering, the same with one isotope of each element, and the same by relaxation times, which treat every collision as resisting the flow. Tunnelling between modes gives 63% of it, or 0.57 W/(m K), which is left out of the shares of the heat above. Our own correction for the longest sound waves, which phono3py's mesh samples poorly, gives 5% of the conductivity. In grains of 100 nm, whose walls scatter every phonon, it is 0.89 W/(m K), or 98% as much. Of the heat in those grains, tunnelling aside, half is carried below 46 cm⁻¹ and nine tenths below 438, and the lowest three branches carry 55%. Tunnelling isn't calculated again for the mean values without four-phonon scattering, with one isotope of each element and in grains, but is held at 0.57 W/(m K).", "By the fitted force constants, the lowest optical mode at Γ is 50 cm⁻¹, with 61% of its kinetic energy on Ge (32% on Ge2 and 29% on Ge1) and 39% on F (14% on F2 and 13% on F3); and the lowest mode of the waves that double the cell, at q = (0, 0, 1/2), is 28 cm⁻¹, with 61% of its kinetic energy on Ge (43% on Ge2 and 18% on Ge1) and 39% on F (10% on F3 and 10% on F1). Under 40 cm⁻¹ the fit can be off by tens of cm⁻¹, and can hide a weak instability.", "At 600 K its phonons are strongly damped. Heat then also shifts their frequencies, which is left out, and can change the value by a third or more.", "A separate calculation of its harmonic spectrum, by frozen waves, found no imaginary mode at its own wavevectors."]}, "run_times": {"this_property": ["Drawing of randomly displaced supercells: 2 s on 4 vCPUs (Intel Xeon).", "r²SCAN+rVV10 single point, 74 runs: from 7 s (66 atoms, 4 k-points) to 27 s (110 atoms, 2×2×2 k-mesh) on 16 vCPUs (AMD EPYC), summing to 15 min.", "r²SCAN DFPT permittivity and Born charges with their ground state (22 atoms, 32 k-points, further k-points of its own for the field's response): 14 s on 16 vCPUs (AMD EPYC).", "phono3py and FourPhonon, phonon Boltzmann transport with three-phonon scattering and randomly sampled four-phonon processes, after a fit of force constants to given forces (22 atoms, 297 three-phonon q-points): 6.4 min on 16 vCPUs (Intel Xeon).", "Together these used 5.9 vCPU-hours."]}}